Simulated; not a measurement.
{"material": "Pt(111) on MgO(110) (rock salt structure)", "family": "metal films on oxides and halides", "design": {"metal": "Pt(111)", "substrate": "MgO(110)"}, "interface": "Pt(111) on MgO(110) (rock salt structure)", "metal_structure": "fcc", "model": "A clean film on a clean face, at 0 K. It is strained to a common cell with at least six of its atoms to a layer, and never to a smaller one or a multiple of that, even where the two lattices match, so it usually meets the face at many different sites. The work of adhesion is the work to part them, or twice the metal's surface energy if that is less. The contact angle follows from it by the Young–Dupré equation.", "method": "r²SCAN+rVV10 with PAW at 450 eV, in the DFT code. The learned potential PET-MAD searched for the face's reconstruction and the film's placing, and DFT relaxed the lowest that it found, with the ceramic's lower half held and the film's outer layers rigid. There is no dipole correction. Each material's crystal and surface energy, and an insulator's band edges, were calculated once beforehand, and aren't among this design's timed runs.", "check_against_measurements": {"summary": "The work of adhesion was compared with published wetting, mostly read at second hand (Harding 1970, Ogino 1973, Li 1992, Gladkikh 2015, and others). Nearly all is of liquid drops, whose works were divided by 0.78, the median ratio of the liquids' measured tensions to the calculated surface energies. On 46 pairs, changes were 0.73 J/m² off, against 0.84 for predicting none, but changes of substrate alone were no better than predicting none, and Fe, Co and Ni on silica came out about 1 J/m² too low. So the least change is supported only for a change of metal. A single contact angle, fitted to all pairs, does better, at 0.60. Pairs that reacted in the laboratory were left out, though some are allowed here, such as Ti on MgO. The angle was not scored, and the height and the barrier are unchecked. Three pairs that were found later, on Y₂O₃ and BaTiO₃, were missed by 0.4 to 0.6 J/m², and leave those figures nearly as they are. Only 16 of the listed crystals were compared, so the rest are unchecked, as are films of Sb, Bi and compounds.", "properties": {"work of adhesion": {"bar": "missed, with an error in a change of 0.73 J/m² where at most 0.45 was allowed, and 73% of signs right where 80% were needed", "least_change_taken_as_resolved": "0.8 J/m²"}}, "failed": {"a work of adhesion's change between two substrates": "an error in a change of 0.68 J/m², against a bar of 0.45 and 0.60 for predicting no change"}}, "work_of_adhesion_J_per_m2": 2.15, "work_to_part_J_per_m2": 2.15, "work_to_part_before_sides_relax_J_per_m2": 2.38, "work_to_part_by_PET_MAD_J_per_m2": 1.67, "contact_angle_degrees": 89, "metal_surface_energy_J_per_m2": 2.1, "ceramic_surface_energy_mean_of_both_faces_J_per_m2": 2.67, "first_layer_above_highest_ceramic_atom_angstrom": 2.21, "first_layer_to_nearest_ceramic_atom": {"Pt–O": {"least_angstrom": 2.13, "mean_angstrom": 2.7}, "Pt–Mg": {"least_angstrom": 2.66, "mean_angstrom": 2.74}}, "in_the_top_angstrom_of_a_cell_of_the_bare_face": "1 O and 1 Mg", "area_angstrom2": 87.1, "film_principal_strains": [0.0169, -0.0125], "angle_as_laid_between_film_shortest_in_plane_bond_and_face_shortest_repeat_degrees": 6.7, "k_mesh": [4, 2, 1], "electron_barrier_with_HSE06_edges_eV": 3.62, "ceramic_HSE06_gap_on_its_mesh_eV": 6.61, "barrier_range_over_the_middle_atoms_eV": 0.33, "barrier_definition": "The bulk's HSE06 conduction edge, lined up on the electrostatic potential at the slab's middle atoms, less the slab's r²SCAN+rVV10 Fermi level. The range is the span of those atoms' line-ups. That span is between single sites of a thin, relaxed slab, and isn't the mean's error. In 173 test designs the innermost atoms alone moved the mean by at most about 0.25 eV.", "bulk_HSE06_and_r2SCAN_edges_seconds_on_16_CPUs": 3, "structure_relaxed_by_PET_MAD": {"cell_angstrom": [[-5.933, 4.195, 0.0], [-8.899, -8.39, 0.0], [0.0, 0.0, 27.444]], "elements": ["O", "O", "O", "O", "O", "O", "O", "Mg", "Mg", "Mg", "Mg", "Mg", "Mg", "Mg", "O", "O", "O", "O", "O", "O", "O", "Mg", "Mg", "Mg", "Mg", "Mg", "Mg", "Mg", "O", "O", "O", "O", "O", "O", "O", "Mg", "Mg", "Mg", "Mg", "Mg", "Mg", "Mg", "O", "O", "O", "O", "O", "O", "O", "Mg", "Mg", "Mg", "Mg", "Mg", "Mg", "Mg", "O", "O", "O", "O", "O", "O", "O", "Mg", "Mg", "Mg", "Mg", "Mg", "Mg", "Mg", "O", "O", "O", "O", "O", "O", "O", "Mg", "Mg", "Mg", "Mg", "Mg", "Mg", "Mg", "Pt", "Pt", "Pt", "Pt", "Pt", "Pt", "Pt", "Pt", "Pt", "Pt", "Pt", "Pt", "Pt", "Pt", "Pt", "Pt", "Pt", "Pt", "Pt", "Pt", "Pt", "Pt", "Pt", "Pt", "Pt", "Pt", "Pt", "Pt", "Pt", "Pt", "Pt", "Pt", "Pt", "Pt", "Pt", "Pt", "Pt", "Pt", "Pt", "Pt", "Pt", "Pt", "Pt", "Pt", "Pt", "Pt", "Pt", "Pt", "Pt", "Pt", "Pt", "Pt"], "positions_angstrom": [[-11.869, -2.095, 5.5], [-8.902, -2.095, 5.5], [-2.969, -2.095, 5.5], [-5.936, -2.095, 5.5], [-5.936, 2.1, 5.5], [-11.869, -6.29, 5.5], [-8.902, -6.29, 5.5], [-11.868, -4.196, 5.569], [-8.902, -4.196, 5.569], [-8.902, -0.0, 5.569], [-5.935, -4.196, 5.569], [-5.935, -0.0, 5.569], [-2.969, -0.0, 5.569], [-0.002, -0.0, 5.569], [-10.384, -4.195, 6.916], [-7.418, -4.195, 6.916], [-7.418, 0.0, 6.916], [-4.452, -4.195, 6.916], [-4.452, 0.0, 6.916], [-1.485, 0.0, 6.916], [-13.351, -4.195, 6.916], [-10.384, -2.098, 6.87], [-7.417, -2.098, 6.87], [-7.417, 2.097, 6.87], [-4.451, -2.098, 6.87], [-4.451, 2.097, 6.87], [-10.384, -6.293, 6.87], [-7.417, -6.293, 6.87], [-11.866, -2.098, 8.44], [-8.899, -2.098, 8.44], [-2.966, -2.098, 8.44], [-5.933, -2.098, 8.44], [-5.933, 2.098, 8.44], [-2.966, 2.098, 8.44], [-8.899, -6.293, 8.44], [-11.866, -4.195, 8.44], [-8.899, -4.195, 8.44], [-8.899, 0.0, 8.44], [-5.933, -4.195, 8.44], [-5.933, -0.0, 8.44], [-2.966, -0.0, 8.44], [0.0, 0.0, 8.44], [-10.394, -4.19, 9.894], [-7.416, -4.194, 9.861], [-7.398, -0.007, 9.909], [-4.436, -4.2, 9.893], [-4.44, -0.002, 9.915], [-1.49, 0.003, 9.914], [-13.365, -4.187, 9.909], [-10.382, -2.098, 9.878], [-7.406, -2.114, 9.888], [-7.409, 2.092, 9.908], [-4.437, -2.112, 9.902], [-4.453, 2.103, 9.907], [-10.393, -6.28, 9.902], [-7.424, -6.277, 9.888], [-11.882, -2.089, 11.375], [-8.878, -2.106, 11.377], [-2.929, -2.121, 11.418], [-5.879, -2.121, 11.403], [-5.929, 2.099, 11.418], [-2.996, 2.123, 11.415], [-8.947, -6.268, 11.401], [-11.905, -4.161, 11.43], [-8.912, -4.181, 11.417], [-8.85, -0.035, 11.431], [-5.913, -4.21, 11.416], [-5.894, -0.03, 11.441], [-2.962, -0.001, 11.443], [-0.028, 0.029, 11.439], [-10.453, -4.118, 12.806], [-7.414, -4.198, 12.71], [-7.341, -0.078, 12.822], [-4.374, -4.267, 12.801], [-4.419, -0.028, 12.829], [-1.505, 0.032, 12.828], [-13.413, -4.112, 12.823], [-10.382, -2.094, 12.753], [-7.36, -2.181, 12.798], [-7.387, 2.074, 12.851], [-4.386, -2.17, 12.846], [-4.47, 2.12, 12.849], [-10.438, -6.224, 12.843], [-7.466, -6.214, 12.799], [-21.383, -9.521, 15.175], [-24.079, -9.925, 15.178], [-17.618, -6.567, 15.153], [-20.381, -6.878, 15.192], [-23.059, -7.257, 15.196], [-19.776, -11.91, 15.0], [-13.598, -3.824, 14.959], [-16.371, -4.081, 14.965], [-19.162, -4.321, 14.967], [-15.996, -8.774, 14.953], [-18.71, -9.076, 14.999], [-12.018, -6.044, 15.141], [-14.819, -6.306, 15.133], [-19.982, -10.245, 17.342], [-22.708, -10.568, 17.413], [-16.161, -7.239, 17.434], [-18.904, -7.564, 17.455], [-21.618, -7.924, 17.476], [-24.339, -8.291, 17.448], [-12.243, -4.401, 17.388], [-14.992, -4.686, 17.368], [-17.755, -4.966, 17.368], [-20.514, -5.267, 17.361], [-17.311, -9.799, 17.319], [-16.572, -2.477, 17.424], [-13.403, -6.95, 17.426], [-18.576, -10.836, 19.678], [-21.315, -11.159, 19.678], [-14.697, -7.932, 19.678], [-17.436, -8.254, 19.678], [-20.174, -8.577, 19.678], [-22.912, -8.9, 19.678], [-10.818, -5.027, 19.678], [-13.556, -5.35, 19.678], [-16.294, -5.673, 19.678], [-19.033, -5.996, 19.678], [-21.771, -6.318, 19.678], [-15.154, -3.091, 19.678], [-17.892, -3.414, 19.678], [-21.467, -9.545, 21.944], [-24.205, -9.868, 21.944], [-17.588, -6.641, 21.944], [-20.326, -6.964, 21.944], [-23.064, -7.286, 21.944], [-19.87, -11.804, 21.944], [-13.708, -3.737, 21.944], [-16.447, -4.059, 21.944], [-19.185, -4.382, 21.944], [-15.99, -8.9, 21.944], [-18.729, -9.223, 21.944], [-12.111, -5.996, 21.944], [-14.849, -6.318, 21.944]]}, "structure_relaxed_by_DFT": {"cell_angstrom": [[-5.933, 4.195, 0.0], [-8.899, -8.39, 0.0], [0.0, 0.0, 27.444]], "elements": ["O", "O", "O", "O", "O", "O", "O", "Mg", "Mg", "Mg", "Mg", "Mg", "Mg", "Mg", "O", "O", "O", "O", "O", "O", "O", "Mg", "Mg", "Mg", "Mg", "Mg", "Mg", "Mg", "O", "O", "O", "O", "O", "O", "O", "Mg", "Mg", "Mg", "Mg", "Mg", "Mg", "Mg", "O", "O", "O", "O", "O", "O", "O", "Mg", "Mg", "Mg", "Mg", "Mg", "Mg", "Mg", "O", "O", "O", "O", "O", "O", "O", "Mg", "Mg", "Mg", "Mg", "Mg", "Mg", "Mg", "O", "O", "O", "O", "O", "O", "O", "Mg", "Mg", "Mg", "Mg", "Mg", "Mg", "Mg", "Pt", "Pt", "Pt", "Pt", "Pt", "Pt", "Pt", "Pt", "Pt", "Pt", "Pt", "Pt", "Pt", "Pt", "Pt", "Pt", "Pt", "Pt", "Pt", "Pt", "Pt", "Pt", "Pt", "Pt", "Pt", "Pt", "Pt", "Pt", "Pt", "Pt", "Pt", "Pt", "Pt", "Pt", "Pt", "Pt", "Pt", "Pt", "Pt", "Pt", "Pt", "Pt", "Pt", "Pt", "Pt", "Pt", "Pt", "Pt", "Pt", "Pt", "Pt", "Pt"], "positions_angstrom": [[-11.869, -2.095, 5.5], [-8.902, -2.095, 5.5], [-2.969, -2.095, 5.5], [-5.936, -2.095, 5.5], [-5.936, 2.1, 5.5], [-11.869, -6.29, 5.5], [-8.902, -6.29, 5.5], [-11.868, -4.196, 5.569], [-8.902, -4.196, 5.569], [-8.902, -0.0, 5.569], [-5.935, -4.196, 5.569], [-5.935, -0.0, 5.569], [-2.969, -0.0, 5.569], [-0.002, -0.0, 5.569], [-10.384, -4.195, 6.916], [-7.418, -4.195, 6.916], [-7.418, 0.0, 6.916], [-4.452, -4.195, 6.916], [-4.452, 0.0, 6.916], [-1.485, 0.0, 6.916], [-13.351, -4.195, 6.916], [-10.384, -2.098, 6.87], [-7.417, -2.098, 6.87], [-7.417, 2.097, 6.87], [-4.451, -2.098, 6.87], [-4.451, 2.097, 6.87], [-10.384, -6.293, 6.87], [-7.417, -6.293, 6.87], [-11.866, -2.098, 8.44], [-8.899, -2.098, 8.44], [-2.966, -2.098, 8.44], [-5.933, -2.098, 8.44], [-5.933, 2.098, 8.44], [-2.966, 2.098, 8.44], [-8.899, -6.293, 8.44], [-11.866, -4.195, 8.44], [-8.899, -4.195, 8.44], [-8.899, 0.0, 8.44], [-5.933, -4.195, 8.44], [-5.933, 0.0, 8.44], [-2.966, 0.0, 8.44], [0.0, 0.0, 8.44], [-10.396, -4.189, 9.903], [-7.416, -4.195, 9.875], [-7.398, -0.008, 9.913], [-4.436, -4.201, 9.903], [-4.442, -0.002, 9.919], [-1.493, 0.003, 9.918], [-13.368, -4.186, 9.913], [-10.382, -2.098, 9.869], [-7.406, -2.113, 9.878], [-7.411, 2.094, 9.896], [-4.437, -2.11, 9.891], [-4.456, 2.104, 9.896], [-10.396, -6.28, 9.89], [-7.426, -6.277, 9.877], [-11.887, -2.086, 11.375], [-8.878, -2.11, 11.378], [-2.933, -2.12, 11.413], [-5.879, -2.125, 11.4], [-5.935, 2.1, 11.414], [-3.002, 2.124, 11.411], [-8.956, -6.264, 11.397], [-11.913, -4.161, 11.415], [-8.917, -4.182, 11.411], [-8.851, -0.032, 11.414], [-5.915, -4.21, 11.408], [-5.898, -0.026, 11.424], [-2.968, 0.002, 11.429], [-0.037, 0.029, 11.424], [-10.463, -4.114, 12.796], [-7.412, -4.2, 12.715], [-7.346, -0.079, 12.801], [-4.366, -4.272, 12.792], [-4.425, -0.029, 12.813], [-1.511, 0.035, 12.814], [-13.419, -4.108, 12.804], [-10.385, -2.098, 12.736], [-7.36, -2.174, 12.782], [-7.394, 2.077, 12.837], [-4.39, -2.16, 12.831], [-4.478, 2.124, 12.834], [-10.448, -6.228, 12.828], [-7.477, -6.222, 12.778], [-21.404, -9.509, 15.106], [-24.096, -9.928, 15.156], [-17.634, -6.544, 15.148], [-20.4, -6.849, 15.173], [-23.074, -7.243, 15.136], [-19.778, -11.934, 14.95], [-13.606, -3.817, 14.933], [-16.385, -4.07, 14.945], [-19.19, -4.31, 14.942], [-16.033, -8.753, 14.919], [-18.756, -9.04, 14.929], [-12.043, -6.043, 15.134], [-14.836, -6.291, 15.131], [-19.968, -10.24, 17.258], [-22.696, -10.57, 17.345], [-16.16, -7.277, 17.362], [-18.903, -7.613, 17.38], [-21.619, -7.945, 17.402], [-24.334, -8.285, 17.379], [-12.224, -4.387, 17.329], [-14.978, -4.683, 17.324], [-17.746, -4.982, 17.329], [-20.5, -5.285, 17.317], [-17.291, -9.826, 17.258], [-16.567, -2.487, 17.36], [-13.4, -6.97, 17.361], [-18.563, -10.858, 19.591], [-21.301, -11.181, 19.591], [-14.684, -7.954, 19.591], [-17.422, -8.277, 19.591], [-20.16, -8.599, 19.591], [-22.899, -8.922, 19.591], [-10.805, -5.05, 19.591], [-13.543, -5.372, 19.591], [-16.281, -5.695, 19.591], [-19.02, -6.018, 19.591], [-21.758, -6.34, 19.591], [-15.14, -3.113, 19.591], [-17.879, -3.436, 19.591], [-21.454, -9.568, 21.858], [-24.192, -9.89, 21.858], [-17.574, -6.663, 21.858], [-20.313, -6.986, 21.858], [-23.051, -7.309, 21.858], [-19.856, -11.826, 21.858], [-13.695, -3.759, 21.858], [-16.433, -4.082, 21.858], [-19.172, -4.404, 21.858], [-15.977, -8.922, 21.858], [-18.715, -9.245, 21.858], [-12.098, -6.018, 21.858], [-14.836, -6.34, 21.858]]}, "run_times": ["search of a film's placings with PET-MAD (136 atoms): 73 s on 16 vCPUs (AMD EPYC).", "r²SCAN+rVV10 relaxation of a slab, 5 runs (52 to 136 atoms): 43 to 558 s each on 16 vCPUs (AMD EPYC, Intel Xeon).", "r²SCAN+rVV10 levels of a slab (136 atoms): 82 s on 16 vCPUs (AMD EPYC)."]}